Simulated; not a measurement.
{"formula": "Bi2ZnRhO6", "space_group": "R3", "property": "orbital make-up of the electronic states", "method": {"name": "r²SCAN, with Löwdin's projections of the states", "program": "our DFT code", "known_error": "In our tests on 61 crystals, our DFT code and VASP agreed within 0.05 eV on a centre and 1 point on a share nine times in ten, but another choice of orbitals often changes a share by 10 to 60% of itself, and typically moves a centre by 0.1 eV, or by 0.3 for an early metal's d and 0.7 for a metal's p."}, "notes": ["Our DFT code projects the states on free atoms' orbitals, made orthogonal by Löwdin's method, and our own script averages over energy, so counts and shares are approximate.", "A shell's centre is the mean energy of the middle 80% of its filled states, over all its element's atoms, and its marks are the means around their 10% and 90% points. Its count includes its share of the bonds, so a formally empty shell has one too.", "What a shell has below the lowest energy that is counted, as in the 2s bands of N, O and F, is left out, so its count can be short.", "In our tests against measurement (in arXiv:1505.05245 and arXiv:2007.11150), r²SCAN put the d states of Zn and Cd 1.6 to 3.2 eV too high.", "Energies are from the Fermi level, and states are counted down to −12 eV, or −17 for Bi 6s and Zn 3d. A shell may have gaps between its marks, so its centre is a mean and needn't be a level. Weight in a distant band can pull a mark far out, and the centre too.", "Densities of states are of both spins, and are converged to about 5%, except beside narrow peaks and in dips. Those at the Fermi level are averaged over about 0.1 eV, so beside a steep edge they take in its tail.", "The rest of the states lies in shells that aren't named, such as most elements' outer s, or in no orbital, as between the atoms. Most metals' empty p shells aren't projected on, so their neighbours' counts and shares take in part of that weight.", "These states are calculated without spin–orbit coupling, which would split Bi 6p.", "The remaining notes are on the crystal's structure and ground state.", "Without a U, r²SCAN can turn an insulating oxide or halide with moments into a metal.", "The magnetic orders were compared without spin–orbit coupling, which is strong on Rh, and can change which is lowest.", "r²SCAN can give a metal moments that are too large, or that the real one lacks, and can choose the wrong order."], "caution": "The crystal's structure or ground state is in some doubt; see the notes after the results.", "structure": {"cell": {"a": 5.618, "c": 13.812}, "sites": [["Bi", "3a", 0, 0, 0], ["Bi", "3a", 0, 0, 0.4934], ["Zn", "3a", 0, 0, 0.226], ["Rh", "3a", 0, 0, 0.7124], ["O", "9b", 0.0892, 0.3468, 0.7846], ["O", "9b", 0.0943, 0.7313, 0.2872]], "relaxed_in": "r²SCAN", "starting_structure": "a calculated one from the Alexandria database"}, "values": {"filled_shells": {"Bi 6s": {"electrons_per_atom": 1.8, "centre_eV": -9.13, "lower_mark_eV": -10.8, "upper_mark_eV": -1.9}, "Bi 6p": {"electrons_per_atom": 1.3, "centre_eV": -4.5, "lower_mark_eV": -6.6, "upper_mark_eV": -1.5}, "Zn 3d": {"electrons_per_atom": 9.9, "centre_eV": -5.64, "lower_mark_eV": -6.6, "upper_mark_eV": -3.5}, "Rh 4d": {"electrons_per_atom": 7.1, "centre_eV": -2.99, "lower_mark_eV": -6.5, "upper_mark_eV": -0.3}, "O 2p": {"electrons_per_atom": 5.0, "centre_eV": -3.74, "lower_mark_eV": -6.7, "upper_mark_eV": -1.3}}, "states_at_the_fermi_level_per_eV_per_atom": 0.23, "mean_states_per_eV_per_atom_in_ranges_from_the_fermi_level": {"−1.5 to 0 eV": 0.45, "−0.3 to 0 eV": 0.55, "0 to 0.3 eV": 0.28, "0 to 1.5 eV": 0.067}, "shares_at_the_fermi_level_percent": {"O 2p": 46, "Rh 4d": 42, "Bi 6s": 5, "Bi 6p": 4, "Zn 3d": 1, "the rest": 2}, "states_at_the_fermi_level_per_eV_per_atom_of_its_element": {"Bi 6s": 0.055, "Bi 6p": 0.05, "Zn 3d": 0.019, "Rh 4d": 0.98, "O 2p": 0.18}}, "ground_state": {"method": "r²SCAN", "program": "our DFT code", "energy_above_hull_meV_per_atom": 69, "magnetic_order": "ferromagnetic"}, "notes_on_the_results": {"notes": ["Within 1.5 eV of the Fermi level the density of states, per eV and atom and averaged over about 0.1 eV, is highest (0.67) at −0.20 eV. It stays above half of that from −0.97 to −0.03 eV. Unaveraged, it is under 0.002, as in a gap or a very light band, from about +0.38 to +1.53 eV.", "The remaining notes are on the crystal's structure and ground state.", "The Rh ions lie on a symmetry axis and, by a rough count from the net moment, may have their d level partly filled. Uniform strains that split it led to no clearly lower state, but no run started from a Jahn–Teller distortion that alternates from ion to ion. So r²SCAN could have missed a gap that needs such a distortion, or an order of the orbitals or charges.", "Spin–orbit coupling takes the ground state's density of states at the Fermi level from 0.23 to 0.32 per eV per atom."]}, "run_times": {"this_property": ["Our DFT code, r²SCAN single point with density of states (10 atoms, 8×8×8 k-mesh, 14×14×14 k-mesh for the density of states, spin-polarised): 78 s on 16 vCPUs (AMD EPYC)."]}}